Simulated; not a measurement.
{"formula": "Li3SrP2", "space_group": "C2/m", "property": "Bader charges", "method": {"name": "r²SCAN, with Bader's analysis of the density", "program": "our DFT code", "known_error": "In our tests on over 100 crystals, our DFT code's and VASP's mean charges of an element differed by 0.01 e in the median, and by about 0.3 e at most, in perchlorates, where our DFT code's match a calculation with all the electrons."}, "notes": ["Sites are numbered by element in the order of the structure's list, and are given only where an element's atoms differ by 0.05 e or more.", "A Bader charge is not an oxidation state: in a salt it's usually smaller, and in an alloy it also counts how the atoms share the space.", "Our own script averages the atoms' charges, and gives any maximum of the density on a bond between two like atoms of a non-metal or metalloid to those atoms."], "values": {"mean_charges_e": {"Li": 0.85, "Sr": 1.41, "P": -1.99}, "charges_of_unlike_sites_e": {"P1": -2.37, "P2": -1.6}, "mean_basin_volumes_Å3": {"Li": 3.7, "Sr": 19.7, "P": 39.5}}, "structure": {"cell": {"a": 15.088, "b": 4.236, "c": 7.612, "beta": 115.45}, "sites": [["Li", "4i", 0.0314, 0, 0.3514], ["Li", "4i", 0.3171, 0, 0.5485], ["Li", "4i", 0.3929, 0, 0.2949], ["Sr", "4i", 0.1496, 0, 0.0766], ["P", "4i", 0.1811, 0, 0.6738], ["P", "4i", 0.4841, 0, 0.8414]], "relaxed_in": "r²SCAN", "starting_structure": "a calculated one from the Alexandria database"}, "ground_state": {"method": "r²SCAN", "program": "our DFT code", "energy_above_hull_meV_per_atom": 11, "magnetic_order": "none"}, "notes_on_the_results": {"notes": ["The remaining notes are on the crystal's structure and ground state.", "At its size, the gap in r²SCAN is typically 20 to 40% too narrow, by our tests, and can be under half the real one."]}, "run_times": {"this_property": ["Our DFT code, r²SCAN single point with Bader charges (12 atoms, 200 k-points): 33 s on 4 vCPUs (Intel Xeon)."]}}